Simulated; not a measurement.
{"film": "amorphous In–Zn oxide (In:Zn = 2:1)", "defect": "an oxygen vacancy", "method": "Plane-wave PAW DFT in VASP 6.6.1, with the potentials In_d, Ga_d_GW, Zn, O and H, at 450 eV, in a periodic amorphous cell of about 72 metal atoms, made self-consistent at the one k-point (¼, ¼, ¼). Each run begins with a rough one in PBEsol, which in a charged cell gives a BRMIX warning, as it starts from neutral atoms. Every run is a single point at a structure that r²SCAN relaxed in our DFT code, in a cell that a learned potential had quenched. A defect's structure is a minimum from a search about one site. It needn't be the lowest there, nor its charge the stable one. The cell has one defect for about 100 O, and a uniform background cancels any charge. Its O are matched to the perfect film's by the least movement, which also names any vacant site, and a distance from the defect is from the nearest of that site and its H. r²SCAN and LAK are meta-GGAs, and HSE06 is a screened hybrid. A hyperfine coupling, as ESR or ENDOR sees it, is between the cell's one unpaired electron and a nucleus, with the atoms at rest, scalar relativity and no spin–orbit coupling. It has an isotropic (Fermi contact) part and a dipolar one, and its principal values include both. The core's polarisation is included for O, and left out for the metals. The nuclear g-factors are 5.586 for ¹H, −0.758 for ¹⁷O, 1.231 for ¹¹⁵In, 1.344 for ⁶⁹Ga and 0.350 for ⁶⁷Zn, from PySCF's table. An atom's spin is that within its own sphere, so the atoms' spins add up to less than one, and H's small sphere holds only about 37% of a neutral H atom's. The spread is the share of the atoms over which the spin lies, by the participation ratio of their spins' sizes. The pattern's standard deviation is that in field of all the ESR lines together, resolved splittings included, from the couplings of all the cell's In, Ga and H, taken as those isotopes, over all directions, at a g of 2 and in a much greater field. It isn't one line's width, and where one nucleus gives most of it, ESR may see separate lines. In, Ga and Zn count as bonded to O within 2.65, 2.35 and 2.5 Å, and to H within 2.45, 2.2 and 2.25, and H to O within 1.3.", "film's_making": "The film is modelled by 8 cubic, periodic and stoichiometric cells of 168 atoms, with no surface and no hydrogen of their own. A learned potential cooled each from a melt, at 30 K/ps from 1,900 to 700 K, at no pressure. Most compositions were cooled more slowly, but those like this one then tend to crystallise. r²SCAN relaxed the cells to zero pressure, though a cube keeps a shear stress of about 1 GPa, and aged them: it put a vacancy (neutral, and +2) or a proton at each O, or a hydride beside each metal atom, relaxed, undid that and relaxed again, and kept any form that was over 0.04 eV lower with no O–O or metal–metal bond. A wider search can still find lower ones. A sputtered or ALD film isn't made so, and its structure may differ.", "known_errors": "Such a form is almost never the stable one, and many sites have none. Of about 2,100, 99% lay over the mean of the two neighbouring charges in HSE06, and a neutral H atom by 1.7 to 3.2 eV. In eight small radicals in r²SCAN, each element's largest principal values were on average within 3% of those of PySCF with all electrons. In another, whose spin lies in a p orbital of O, r²SCAN's isotropic part there was 50% too large, and HSE06's 4%. At a Zn with spin in its d shell, the core's term that is left out can exceed the isotropic coupling. In six defects' cells in r²SCAN, four k-points moved the largest isotropic coupling by at most 3%, though in three the gap closed, so a larger cell, which wasn't tried, might not hold the electron so. LAK's and HSE06's values are at r²SCAN's structure, and would differ at their own. No second code has repeated a film.", "lab_check": "Against the largest principal values at ten nuclei, of interstitial Zn in ZnSe, H in CaF₂, muonium in MgO and the radicals ZnH, GaO and InO, HSE06's median miss was 5%, with eight within 30%, which passes our bars of 15% and three quarters. r²SCAN's was 5%, and LAK's 6%. But the only Ga and In among them, in GaO and InO, were 46 and 68% too small in HSE06, 30 and 44% in r²SCAN, and 10 and 12% in LAK. We found no measured coupling of a vacancy, or in a film.", "series": "Hyperfine couplings: oxygen vacancies in amorphous In–Zn oxide (In:Zn = 2:1)", "cell": {"name": "cell 8, site 73", "atoms_with_no_defect": "In48 Zn24 O96", "side_Å": 13.08, "film's_density_g/cm³": 6.48}, "charge": "+1", "metals_about_the_vacant_site_in_the_perfect_film": "InZn3", "atoms_within_4_Å_of_the_defect_or_described_below,_by_their_numbers_in_this_cell,_xyz_in_Å": "the vacant site: 0.00 0.00 0.00; O 139: -0.16 -0.32 -1.63; Zn 58: 0.57 1.47 -1.06; Zn 55: -2.11 -0.29 -1.05; In 28: 0.90 -2.01 -0.96; Zn 64: -0.21 -1.30 2.10; O 148: 0.91 2.43 0.66; O 134: 1.00 0.04 2.74; O 114: -3.05 0.57 0.51; O 106: 2.00 0.99 -2.40; In 34: 2.34 1.43 1.87; O 107: -2.41 1.43 -2.05; O 113: 3.48 0.51 0.33; O 126: -1.92 -1.04 2.79; Zn 61: 3.33 -0.10 -1.50; O 99: 0.18 3.15 -1.91; Zn 62: -2.65 0.79 2.46; O 132: -2.56 -2.05 -1.76; O 108: 2.87 -1.92 -1.73; In 41: 0.71 0.13 -3.80; Zn 54: -3.03 2.42 -0.42; In 25: 3.49 -2.50 -3.82; In 20: -1.14 -4.50 -0.31; O 154: 0.38 -3.87 -1.75", "electrons": "one more than O²⁻, OH⁻, H⁻ and H₂ need", "spin's_spread": {"r²SCAN": 0.039, "LAK": 0.038, "HSE06": 0.032}, "atom_with_the_most_spin_in_its_sphere": {"r²SCAN": "In 28", "LAK": "In 28", "HSE06": "In 28"}, "nuclei,_which_are_any_H_and_the_atoms_with_the_most_spin_or_contact_density": [{"nucleus": "¹¹⁵In of atom 28", "neighbours": "O at 2.09, 2.11 and 2.12 Å; nearest metal Zn at 3.13 Å", "from_the_defect_Å": 2.4, "in_the_perfect_film": "O at 2.05, 2.15, 2.15, 2.15 and 2.27 Å; nearest metal Zn at 3.06 Å", "moved_from_there_Å": 0.23, "spin_in_s,_p_and_d": {"r²SCAN": "0.123 0.088 0.002", "LAK": "0.134 0.094 -0.002", "HSE06": "0.146 0.086 0.005"}, "isotropic_coupling_MHz": {"r²SCAN": 3873, "LAK": 4113, "HSE06": 4142}, "principal_values_MHz": {"r²SCAN": [3780, 3781, 4058], "LAK": [4011, 4015, 4313], "HSE06": [4040, 4045, 4341]}}, {"nucleus": "¹⁷O of atom 139", "neighbours_(and_how_many_O_each_metal_has)": "Zn at 2.02 Å (4 O), Zn at 2.03 Å (4 O), In at 2.11 Å (3 O), In at 2.38 Å (6 O)", "from_the_defect_Å": 1.67, "in_the_perfect_film": "Zn at 2.09 Å (4 O), In at 2.13 Å (6 O), In at 2.15 Å (5 O), In at 2.18 Å (6 O)", "moved_from_there_Å": 1.1, "spin_in_s,_p_and_d": {"r²SCAN": "0.007 0.088 0.000", "LAK": "0.007 0.092 0.000", "HSE06": "0.008 0.088 0.000"}, "isotropic_coupling_MHz": {"r²SCAN": -61.1, "LAK": -64.7, "HSE06": -64.2}, "principal_values_MHz": {"r²SCAN": [-44.0, -44.3, -94.9], "LAK": [-48.5, -48.8, -96.9], "HSE06": [-46.4, -46.9, -99.4]}}, {"nucleus": "¹⁷O of atom 154", "neighbours_(and_how_many_O_each_metal_has)": "Zn at 2.01 Å (4 O), In at 2.09 Å (3 O), In at 2.19 Å (5 O), In at 2.40 Å (6 O)", "from_the_defect_Å": 4.26, "in_the_perfect_film": "Zn at 1.98 Å (4 O), In at 2.15 Å (5 O), In at 2.21 Å (6 O), In at 2.22 Å (5 O)", "moved_from_there_Å": 0.09, "spin_in_s,_p_and_d": {"r²SCAN": "0.004 0.058 0.000", "LAK": "0.004 0.060 0.000", "HSE06": "0.005 0.060 0.000"}, "isotropic_coupling_MHz": {"r²SCAN": -34.8, "LAK": -37.2, "HSE06": -37.6}, "principal_values_MHz": {"r²SCAN": [-23.2, -23.5, -57.6], "LAK": [-26.0, -26.6, -58.8], "HSE06": [-25.5, -25.8, -61.6]}}, {"nucleus": "⁶⁷Zn of atom 64", "neighbours": "O at 1.85, 1.86 and 1.92 Å; nearest metal Zn at 3.07 Å", "from_the_defect_Å": 2.48, "in_the_perfect_film": "O at 1.90, 1.91, 1.95 and 2.02 Å; nearest metal In at 3.09 Å", "moved_from_there_Å": 0.47, "spin_in_s,_p_and_d": {"r²SCAN": "0.006 0.015 0.011", "LAK": "0.003 0.014 0.013", "HSE06": "0.007 0.016 0.008"}, "isotropic_coupling_MHz": {"r²SCAN": 24.0, "LAK": 13.5, "HSE06": 26.2}, "principal_values_MHz": {"r²SCAN": [19.6, 20.1, 32.2], "LAK": [8.5, 9.3, 22.7], "HSE06": [22.0, 22.6, 34.1]}}, {"nucleus": "¹¹⁵In of atom 25", "neighbours": "O at 2.04, 2.12, 2.18, 2.25, 2.26 and 2.60 Å; nearest metal In at 3.14 Å", "from_the_defect_Å": 5.74, "in_the_perfect_film": "O at 2.04, 2.11, 2.18, 2.24, 2.27 and 2.48 Å; nearest metal In at 3.10 Å", "moved_from_there_Å": 0.04, "spin_in_s,_p_and_d": {"r²SCAN": "0.002 0.001 0.001", "LAK": "0.002 0.001 0.001", "HSE06": "0.002 0.001 0.001"}, "isotropic_coupling_MHz": {"r²SCAN": 56.5, "LAK": 47.6, "HSE06": 52.9}, "principal_values_MHz": {"r²SCAN": [54.4, 54.7, 60.4], "LAK": [45.3, 45.6, 51.9], "HSE06": [50.8, 51.0, 57.0]}}, {"nucleus": "¹¹⁵In of atom 20", "neighbours": "O at 2.06, 2.08, 2.10, 2.19 and 2.23 Å; nearest metal Zn at 3.20 Å", "from_the_defect_Å": 4.65, "in_the_perfect_film": "O at 2.07, 2.11, 2.14, 2.21, 2.34 and 2.42 Å; nearest metal Zn at 3.07 Å", "moved_from_there_Å": 0.17, "spin_in_s,_p_and_d": {"r²SCAN": "-0.001 -0.002 0.000", "LAK": "-0.002 -0.002 0.000", "HSE06": "-0.001 -0.001 0.000"}, "isotropic_coupling_MHz": {"r²SCAN": -34.3, "LAK": -39.1, "HSE06": -28.7}, "principal_values_MHz": {"r²SCAN": [-33.9, -34.3, -34.7], "LAK": [-38.3, -39.3, -39.6], "HSE06": [-28.3, -28.6, -29.2]}}], "ESR_pattern's_standard_deviation_mT": {"whole": {"r²SCAN": 397.7, "LAK": 422.4, "HSE06": 425.4}, "without_the_nucleus_that_adds_most": {"r²SCAN": 9.7, "LAK": 8.3, "HSE06": 8.6}}, "run_times": ["r²SCAN single point with spin, and hyperfine couplings, in VASP (167 atoms): 1,229 s on 16 vCPUs (Intel Xeon).", "LAK single point with spin, and hyperfine couplings, in VASP (167 atoms): 2,559 s on 16 vCPUs (Intel Xeon).", "HSE06 single point with spin, and hyperfine couplings, in VASP (167 atoms): 3,308 s on 32 vCPUs (AMD EPYC)."]}